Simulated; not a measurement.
{"fragment": "SiH4", "formula": "SiH4", "covered_by": "iPr-amd*, 2 in the cell, or 1.3 a nm²", "abbreviations": {"iPr-amd": "N,N'-diisopropylacetamidinate, C8H17N2"}, "face": "NiSi(111)", "about": "Part of a network of reactions for the thermal atomic layer deposition of NiSi on itself. The slab was cut from the crystal at rev-vdW-DF2's lattice (a = 5.156, b = 3.364, c = 5.600 Å), and is 8.2 Å thick, with its lowest 57% of atoms held and Ni and Si outermost. In rev-vdW-DF2 it had the lowest surface energy, by only 1 to 3%, of 39 endings of 9 low-index faces that aren't polar, each in its smallest cell, at chemical potentials midway between those of the film's equilibria with its two neighbouring solids. In rev-vdW-DF2's tests of this slab with Cl, CO and an adatom, a finer k-mesh than the energies' moved an energy of adsorption by up to 0.01 eV (0.8%), a wider cell (where the site was the same) by 0.009 eV (0.7%), and more held layers by 0.03 eV (2.3%), where the percentages are of those energies' mean size.", "method": "Plane-wave PAW DFT in our DFT code. rev-vdW-DF2 made the structures and vibrations, from starts that learned potentials proposed, and r²SCAN+rVV10, optB88-vdW and RPBE are single points on those structures. optB88-vdW is close kin to rev-vdW-DF2, so their agreement shows little. RPBE has no dispersion, so it binds large fragments too weakly, to the slab and to each other. A star marks what is adsorbed. Energies are electronic, with no zero-point energy unless they say so. PET-MAD ran with D3 dispersion. The slab is Ni56Si64, with its lowest 68 atoms held, in a cell of 1.54 nm² by 27.5 Å, with a dipole correction. Its k-mesh is 2×2 shifted for structures and 3×3 shifted for energies, which are extrapolated from a Gaussian smearing of 0.2 eV. Each energy had a search for lower electronic states. rev-vdW-DF2's also tested for a magnet, and the other methods have spin only where it found one. In a bond or a structure the slab's atoms are marked (s) and the layer's (l), and z is from the slab's highest atom under the layer alone. Atoms count as bonded within 1.22 times the sum of their covalent radii plus 0.1 Å, and hollows of different stacking aren't told apart. Wavenumbers are with the slab held still, so by the reduced mass the stretch of a bond to one of its atoms is too low, by up to about half where that atom is much the lighter. The layer is held still too, so the stretch of a heavy atom's bond to one of its light atoms can be several times too low. The layer's copies are spectators, and whatever the equation names is added to them. Every structure has that same count, which stay whole on the slab but are arranged anew, and its energy is taken against the layer alone, as its own search arranged it, which needn't be the lowest way. What is added can squeeze the spectators into the rest of a small cell, which can cost more than on a wide face at this coverage. Only a metal atom that is added, bare or in a complex, may bond to spectators, and not if one of its ligands is their like. Any other bond to one counts as another species, and so as another step. Whether such a layer would form, or last at a process's temperature, isn't tested here.", "the_layer_alone_in_rev-vdW-DF2": {"copies_by_their_bonds": {"N to 1 Ni; N to 1 Si": 2}}, "known_errors": ["Against 9 binding energies of H, O and small molecules on Ru, Rh and Ir, derived from measurements, the mean absolute error was 0.33 eV (29% of the mean size) in rev-vdW-DF2, 0.49 (43%) in r²SCAN+rVV10, 0.33 (29%) in optB88-vdW and 0.29 (25%) in RPBE. In rev-vdW-DF2, all of them were too strong. RPBE's error is mostly that of NH₃ and two alkanes, which it binds too weakly or not at all. In rev-vdW-DF2, 7 differences between them of over 0.2 eV (0.61 on average) were 25% off, and 100% had the right sign. So rev-vdW-DF2 missed our pass mark (0.2 eV and 25%, with differences under 50% off and 85% right in sign). Trends between faces are barely tested. No measured case had a halogen, a precursor or a large ligand, or was on Mo or a compound.", "That check is of clean faces. Among spectators only two values were checked, water's binding among O on Ru and CO's barrier to burning among O on Rh (with 0.44 of a layer, against the measured 0.5), and the mean absolute error was 0.18 eV (20% of the mean size) in rev-vdW-DF2, 0.33 (37%) in r²SCAN+rVV10, 0.18 (21%) in optB88-vdW and 0.27 (30%) in RPBE. These are too few for a pass.", "A lower arrangement may exist. A fragment that is no step's reactant has seldom had such a start.", "Of 161 random states and tops on covered faces, a search twice as long from another seed found one lower by over 0.1 eV for 29 (18%), by 1.12 eV at most, and only a higher one for 25. It found one for 1 of the 2 that had none.", "In 14 random cases with no spin in the narrower cells, VASP's r²SCAN+rVV10 gave the saddles' heights over their two ends within 0.008 eV of this program's on average (1.0% of their mean size), and 0.04 eV at worst."], "search": "The learned potential PET-MAD relaxed 56 starts, and then 48 changes to the lowest. The starts brought the free molecule down onto the layer or into a hole in it, or took its poses from the clean face, so a lower form may lie behind a barrier. Some were set aside, as it broke up (2 starts). Another learned potential relaxed the lowest again. DFT relaxed 4 of the proposed structures.", "reaction": "SiH4(g) → SiH4*", "its_energy_eV": {"covered": {"rev-vdW-DF2": -0.33, "r²SCAN+rVV10": -0.32, "optB88-vdW": -0.42, "RPBE": 0.17, "range": "0.59 eV, 190% of their mean size (0.10 eV without RPBE)", "signs": "differ, but only by RPBE's"}, "clean": {"rev-vdW-DF2": -0.27, "r²SCAN+rVV10": -0.28, "optB88-vdW": -0.31, "RPBE": 0.13}}, "rise_from_the_clean_face_eV": {"rev-vdW-DF2": -0.06, "r²SCAN+rVV10": -0.04, "optB88-vdW": -0.11, "RPBE": 0.03, "range": "0.14 eV, of values near zero (0.07 eV without RPBE)", "signs": "too near zero to tell"}, "in_rev-vdW-DF2": {"bonded": "it lies clear of the slab", "bonded_on_the_clean_face": "no bond to the slab", "bonds_to_the_slab_Å": "none, and the nearest contact is 3.05 Å", "own_bonds_Å": {"Si1–H2": 1.49, "Si1–H3": 1.49, "Si1–H4": 1.49, "Si1–H5": 1.5}, "bader_charge_e": -0.03, "bader_charges_e": {"Si1": 2.61, "H2": -0.66, "H3": -0.66, "H4": -0.66, "H5": -0.67}, "work_function_eV": {"the_layer_alone": 3.34, "with_it": 3.41}, "wavenumbers_cm-1": "41 53 61 125 161 173 856 871 878 930 938 2135 2162 2170 2176", "to_the_nearest_spectators_Å": ["H3–H(l) 2.59", "Si1–H(l) 3.22"], "structure_Å": "Si1 0.00 0.00 3.43; H2 0.01 -1.40 2.92; H3 -0.76 0.89 2.51; H4 1.40 0.50 3.57; H5 -0.65 0.03 4.78; H(l) -3.33 0.78 2.23; H(l) 0.72 3.13 3.57"}, "notes": ["Some of the clean face's values are from a cell of another width."], "doubts": ["Some of these results are doubtful; see the notes after them."], "notes_on_the_results": {"doubts": ["In rev-vdW-DF2 1 of 4 starts of SiH4* didn't stay as they were. The lowest of those became SiH3* + H*, 0.33 eV above the given state, which may be short-lived."]}, "run_times": ["a search for a fragment's layers with the learned potential PET-MAD (228 atoms): 4,192 s on 16 vCPUs (AMD EPYC).", "anneals by molecular dynamics, and relaxations with a learned potential, and not DFT (174 atoms): 88 s on one shared H100.", "relaxations with a learned potential, and not DFT, 2 runs (174 to 179 atoms): 2 to 4 s each on one shared H100.", "rev-vdW-DF2 relaxation of a slab in our DFT code, 8 runs (174 to 179 atoms): 318 to 664 s each on 16 vCPUs (AMD EPYC, Intel Xeon).", "rev-vdW-DF2 single point on a slab in our DFT code, with a search for lower electronic states, 6 runs (174 to 179 atoms): 63 to 1,971 s each on 16 vCPUs (AMD EPYC, Intel Xeon).", "a search for a fragment's poses with the learned potential PET-MAD (125 atoms): 537 s on 16 vCPUs (Intel Xeon).", "a search for a fragment's poses among spectators with the learned potential PET-MAD (179 atoms): 2,705 s on 16 vCPUs (Intel Xeon).", "r²SCAN+rVV10 single point on a slab in our DFT code, with a search for lower electronic states, 4 runs (174 to 179 atoms): 299 to 704 s each on 16 vCPUs (AMD EPYC, Intel Xeon).", "optB88-vdW single point on a slab in our DFT code, with a search for lower electronic states, 4 runs (174 to 179 atoms): 128 to 195 s each on 16 vCPUs (AMD EPYC, Intel Xeon).", "RPBE single point on a slab in our DFT code, with a search for lower electronic states, 4 runs (174 to 179 atoms): 67 to 218 s each on 16 vCPUs (AMD EPYC, Intel Xeon).", "rev-vdW-DF2 force constants of an adsorbate by finite differences in our DFT code (179 atoms): 3,234 s on 16 vCPUs (Intel Xeon).", "rev-vdW-DF2 relaxation with a molecule's height held in our DFT code, with the learned potential PET-MAD choosing the steps, 2 runs (179 atoms): 279 to 380 s each on 16 vCPUs (AMD EPYC, Intel Xeon)."]}